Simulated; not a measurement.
{"formula": "CaCu6Si2", "space_group": "P4/mmm", "property": "relaxed structure and formation energy", "method": {"name": "r²SCAN", "program": "dft", "known_error": "On alloys and other crystals with few anions or none in our tests, it missed measured formation enthalpies by 0.05 eV per atom and volumes by 1.5% on average. Its competing phases and elements may have used any of our builds. Put on one zero, their energies agreed within 0.13 meV per atom in nine of ten, but about one magnetic run in fifty ended in another state."}, "notes": ["A learned potential took the relaxation's first steps, and DFT finished it. No distortion of lower symmetry was looked for, except any that an order of spins or orbitals brings, so the crystal may be unstable against one.", "The hull is built from a list of measured and predicted phases of these elements, in the same method. Most of those were relaxed by a learned potential and then loosely by DFT, which in a few left the potential's cell as it was.", "In our tests the cohesive energies of 22 transition metals missed by 0.4 eV per atom on average, and a compound carries its elements' errors in proportion.", "The states at the Fermi level are averaged over about 0.1 eV.", "A label such as Cu1 counts that element's sites, in the structure's order.", "The formation energy is relative to fcc Ca, fcc Cu and diamond Si.", "Our list of phases has no other structure of this formula, so none was compared."], "values": {"formation_energy_eV_per_atom": -0.213, "energy_above_hull_meV_per_atom": 27, "cohesive_energy_eV_per_atom": 4.08, "band_gap_eV": 0.0, "states_at_fermi_level_per_eV_per_atom": 0.27, "unenhanced_sommerfeld_coefficient_mJ_per_K2_per_mol_of_atoms": 0.64, "density_g_per_cm3": 6.27, "volume_Å3_per_atom": 14.06, "magnetic_order": "none", "dimensions_of_bonding": 3, "is_polar": false, "nearest_neighbours_Å": {"Cu–Si": 2.36, "Cu–Cu": 2.49, "Ca–Si": 3.12}, "neighbours": {"Ca": "8 Si at 3.12 Å and 8 Cu at 3.14 Å", "Cu1": "12 Cu (8 at 2.49 and 4 at 2.88 Å) [distorted cuboctahedron]", "Cu2": "12 Cu (8 at 2.49 and 4 at 2.88 Å) and 2 Si at 2.63 Å", "Cu3": "2 Si at 2.36 Å, 9 Cu (4 at 2.49, 1 at 2.87 and 4 at 2.88 Å) and 2 Ca at 3.14 Å", "Si": "5 Cu (4 at 2.36 and 1 at 2.63 Å), 1 Si at 2.40 Å and 4 Ca at 3.12 Å"}, "lowest_mixture_of_other_formulas": [{"formula": "CaCu2Si2", "space_group": "I4/mmm", "share_of_atoms": 0.556, "formation_energy_eV_per_atom": -0.432, "structure_is_from": "the Materials Project"}, {"formula": "Cu", "share_of_atoms": 0.444}], "energy_above_that_mixture_meV_per_atom": 27}, "structure": {"cell": {"a": 4.067, "c": 7.653}, "sites": [["Ca", "1a", 0, 0, 0], ["Cu", "1b", 0, 0, 0.5], ["Cu", "1d", 0.5, 0.5, 0.5], ["Cu", "4i", 0, 0.5, 0.3127], ["Si", "2h", 0.5, 0.5, 0.1568]], "relaxed_in": "r²SCAN", "before_relaxation": {"source": "a calculated one from the Alexandria database", "space_group": "P4/mmm", "cell": {"a": 4.114, "c": 7.706}, "sites": [["Ca", "1a", 0, 0, 0], ["Cu", "1b", 0, 0, 0.5], ["Cu", "1d", 0.5, 0.5, 0.5], ["Cu", "4i", 0, 0.5, 0.3107], ["Si", "2h", 0.5, 0.5, 0.1559]]}}, "notes_on_the_results": {"notes": ["The relaxed crystal is itself among the listed phases, one from Alexandria.", "No lower state came from starting with parallel spins."]}, "run_times": {"relaxation_and_ground_state": ["The learned potential PET-MAD, first guess at the structure, which DFT may not use (9 atoms): 11 s on 4 vCPUs (Intel Xeon).", "r²SCAN single point, 5 runs (9 atoms): from 9 s (64 k-points, spin-polarised) to 17 s (720 k-points) on 4 vCPUs (AMD EPYC), summing to 60 s.", "r²SCAN relaxation (9 atoms, 294 k-points, 5 steps): 15 s on 4 vCPUs (AMD EPYC).", "r²SCAN relaxation (9 atoms, 720 k-points, 4 steps): 10 s on 16 vCPUs (AMD EPYC).", "r²SCAN single point with band energies (9 atoms, 384 k-points, bands at 160 k-points): 20 s on 4 vCPUs (AMD EPYC).", "Together these used 9.7 vCPU-minutes."]}}